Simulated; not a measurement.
{"formula": "Sn2P2Se6", "space_group": "Pc", "property": "refractive index and optical absorption", "method": {"name": "r²SCAN+rVV10 by independent particles, moved to HSE06's gap, without excitons, local fields, phonons or spin–orbit coupling", "program": "dft", "known_error": "In our tests on 54 crystals with direct gaps over 1.2 eV, it missed the refractive index measured below the gap by 3% on average, while Abbe numbers were about a quarter too high, and absorption near the edge was often only half the measured."}, "notes": ["Local fields, which are strong in a molecule or a molecular ion, would lower the index most along its bonds, and can halve the birefringence.", "The onsets share the error of HSE06's gap. In our tests on 150 semiconductors to which it gave 1 to 4 eV, HSE06 missed the measured gap by 0.3 eV on average, and was up to about 1 eV too narrow in ionic ones.", "Coordinates of k are in the reciprocal axes of the conventional cell.", "The remaining notes are on the crystal's structure and ground state.", "The gap in r²SCAN+rVV10 is typically 20 to 30% too narrow, by our tests."], "values": {"refractive_index_at_long_wavelengths": 3.07, "electronic_permittivity": 9.39, "refractive_index_at_589_nm": 3.59, "refractive_index_at_589_nm_by_polarisation": {"at 12° from c": 3.51, "along b": 3.57, "at 46° from a": 3.7}, "birefringence_at_long_wavelengths": 0.036, "birefringence_at_589_nm": 0.192, "abbe_number": null, "onset_of_direct_absorption_at_1_per_μm_eV": 2.22, "onset_above_band_gap_eV": 0.21, "onset_of_direct_absorption_at_10_per_μm_eV": 2.59, "direct_absorption_at_589_nm_per_μm": 0, "efficiency_of_an_ideal_solar_cell_0.5_μm_thick_by_direct_absorption_percent": 16.4}, "structure": {"cell": {"a": 6.867, "b": 7.735, "c": 11.946, "beta": 124.34}, "sites": [["Sn", "2a", 0, 0.119, 0], ["Sn", "2a", 0.4584, 0.3644, 0.5079], ["P", "2a", 0.0752, 0.3597, 0.6459], ["P", "2a", 0.3231, 0.1463, 0.7748], ["Se", "2a", 0.094, 0.0602, 0.2617], ["Se", "2a", 0.3137, 0.4429, 0.1558], ["Se", "2a", 0.481, 0.0552, 0.6674], ["Se", "2a", 0.5696, 0.2519, 0.9772], ["Se", "2a", 0.8276, 0.2421, 0.4472], ["Se", "2a", 0.9042, 0.4529, 0.7437]], "relaxed_in": "r²SCAN+rVV10", "starting_structure": "a calculated one from the Materials Project"}, "ground_state": {"method": "r²SCAN+rVV10", "program": "dft", "energy_above_hull_meV_per_atom": 10, "magnetic_order": "none"}, "notes_on_the_results": {"notes": ["Every transition is moved up by 0.40 eV, which makes the least direct gap 2.15 eV, as in HSE06. The band gap in HSE06 is 2.00 eV, and without phonons nothing is absorbed between the two.", "The transition across r²SCAN+rVV10's least direct gap, at a point near k = (0.43, 0, −0.7), is weak: its Kane energy 2|p|²/m is 0.25 eV, as a mean over polarisations. The first transition at that point whose mean Kane energy is 1 eV or more lies 1.04 eV higher.", "Some polarisation reaches 1 per μm at 2.18 eV, and at 2.28 eV all of them do, a spread of 0.10 eV. The first polarisation lies nearly perpendicular to the bc plane and the last at 17° from c, 79° apart.", "Up to 9 eV, the mean ε₂, smoothed, has a peak of 16 at 4.1 eV.", "The mean index rises by 0.5736 from 656 to 486 nm, for an Abbe number of 4.5, which doesn't count, since the crystal absorbs at or near those wavelengths.", "Sunlight (AM1.5G) offers 14.5 mA/cm² above the band gap of 2.00 eV, of which a film 500 nm thick on a mirror, with no reflection at its front, absorbs 10.5 by direct transitions. With only the radiative loss of a perfect absorber with that gap, a film's efficiency would be 16.4%.", "Spin–orbit coupling, which is left out, narrows the band gap by 0.06 eV, but hardly changes the least direct one."]}, "run_times": {"this_property": ["HSE06 single point with band energies (20 atoms, 24 k-points, bands at 10 k-points): 56 s on 32 vCPUs (AMD EPYC).", "r²SCAN+rVV10 single point with independent-particle optics, 2 runs (20 atoms, 36 k-points): 38 s (1 k-point for the optics, 36 empty bands) and 11 min (95 empty bands) on 16 vCPUs (AMD EPYC).", "Together these used 3.6 vCPU-hours."]}}